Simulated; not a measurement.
{"formula": "Mg2Rh4AlGe", "space_group": "P4/mmm", "property": "optical response and colour of a metal", "method": {"name": "r²SCAN", "program": "dft", "known_error": "In our tests on 21 metals, its reflectance near 633 nm missed the measured one by 4 percentage points in the median, but by 19 to 28 in copper, TiN and AuAl₂, and in an earlier test by 38 in VN."}, "notes": ["The spectrum is that of independent particles, without local fields or spin–orbit coupling. The free electrons' damping isn't calculated, but taken as 0.1 eV. The transitions between bands are smeared by 0.1 eV, and their lifetimes, which would smooth peaks and dips, are left out.", "A reflectance is a flat surface's at normal incidence, and the colour is that of its mirror reflection in daylight. They and ε are means over polarisations. The film is free-standing and has that mean ε, and the sunlight is AM1.5G. The sphere is far smaller than the wavelength, and a value for a range is a mean over photon energy.", "The lowest plasmon is taken as the first energy at which ε₁ rises through zero with an ε₂ under 2, or under 5 if that zero is sharp. The strongest peak of energy loss can lie far higher. Over 8 eV ε₁ often grazes zero, so the plasmon can be many eV wide, and another zero could have counted. Its energy hasn't been tested against measurement."], "values": {"unscreened_plasma_energy_of_free_electrons_eV": 4.68, "least_unscreened_plasma_energy_over_polarisations_eV": 4.47, "polarisation_of_plasmon_and_onset": "none, as they are those of the mean ε", "lowest_plasmon_eV": 18.87, "interband_onset_eV": null, "reflectance_percent": {"450 nm": 49, "550 nm": 50, "633 nm": 52, "650 nm": 53}, "permittivity_at_633_nm": {"ε1": 0.06, "ε2": 19}, "interband_ε2": {"0.5 eV": 21, "0.75 eV": 19, "1 eV": 21, "1.25 eV": 24, "1.5 eV": 23, "2 eV": 18, "3 eV": 11, "5 eV": 5.3}, "colour_CIELAB": {"L*": 77, "a*": 0, "b*": 2, "C*": 2}, "sunlight_absorbed_by_an_opaque_piece_percent": 45, "daylight_through_a_10_nm_film_percent": 26, "width_of_hyperbolic_range_eV": 0.0, "absorption_of_a_small_sphere_in_water_um2_per_um3": {"400 to 700 nm": 18, "700 to 1350 nm": 5.8}, "mean_interband_ε2_from_800_to_2500_nm": 22}, "structure": {"cell": {"a": 4.271, "c": 6.044}, "sites": [["Mg", "1a", 0, 0, 0], ["Mg", "1d", 0.5, 0.5, 0.5], ["Rh", "4i", 0, 0.5, 0.2478], ["Al", "1b", 0, 0, 0.5], ["Ge", "1c", 0.5, 0.5, 0]], "relaxed_in": "r²SCAN", "starting_structure": "a guess, made by putting other elements into another crystal's structure, and relaxing or resizing it with learned potentials"}, "ground_state": {"method": "r²SCAN", "program": "dft", "energy_above_hull_meV_per_atom": 0, "magnetic_order": "none"}, "notes_on_the_results": {"notes": ["The free electrons' plasma energy is 4.68 eV (4.8 across c and 4.5 along c). The mean ε₁ first rises through zero at 0.94 eV, but with an ε₂ of 23 that is too damped to count as a plasmon. The lowest zero that is sharp, or has little loss, is the plasmon at 18.87 eV.", "Up to 8 eV, the mean ε₂ of the transitions between bands has local peaks of 24 at 1.3 eV and 9.4 at 5.4 eV. It is already over 1 at 0.3 eV, the lowest energy that is looked at, so no onset is given. A clear window, in which it stays under 1 just above the plasmon, is looked for only where the plasmon lies under 5 eV.", "Between 0.5 and 5 eV, a small sphere of it in water absorbs with its most prominent peak at 4.36 eV, where its cross-section for each volume is 57 μm² per μm³ and ε is 0.00 + 5.3i. The sphere's plasmon needs ε₁ near −3.5 and a small ε₂.", "From 2.89 eV to 3.44 eV, ε₁ is negative for one polarisation and positive for another, and that is the widest of several such stretches. But to count as hyperbolic it has to be larger in size than ε₂ in both, and no such range is 0.05 eV wide. Within that stretch it comes nearest at 2.92 eV, where ε is −0.56 + 11i across c and 0.60 + 10i along c."]}, "run_times": {"this_property": ["r²SCAN single point with independent-particle optics (8 atoms, 490 k-points, 245-point k-mesh for the optics, 108 bands, k·p interpolation between the k-points): 89 s on 4 vCPUs (AMD EPYC)."]}}